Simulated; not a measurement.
{"formula": "Cu4CoGe2S7", "space_group": "C2", "property": "band gap and magnetic moments under pressure", "method": {"name": "r²SCAN, from cells of slightly less and more volume with the shape and atoms relaxed, at 0 K", "program": "dft", "known_error": "In our tests of r²SCAN on nine mostly stiff crystals without moments, the gap's dE/d ln V was on average 1.0 eV from the measured one and its dE/dP 7 meV per GPa, though a soft crystal's error per GPa can be many times that, and those tests say nothing of a magnet's slopes."}, "notes": ["The remaining notes are on the crystal's structure and ground state.", "r²SCAN can choose the wrong magnetic order, or give one to a crystal that really has none."], "caution": "Some of these results are doubtful; see the notes after them.", "structure": {"cell": {"a": 11.731, "b": 5.283, "c": 8.289, "beta": 98.02}, "sites": [["Cu", "4c", 0.1423, 0, 0.4335], ["Cu", "4c", 0.2124, 0.5056, 0.1425], ["Co", "2a", 0, 0.0104, 0], ["Ge", "4c", 0.0743, 0.5206, 0.7192], ["S", "2b", 0, 0.2644, 0.5], ["S", "4c", 0.0713, 0.7604, 0.2147], ["S", "4c", 0.1432, 0.2577, 0.9251], ["S", "4c", 0.2166, 0.7507, 0.6452]], "relaxed_in": "r²SCAN", "starting_structure": "a calculated one from the Open Quantum Materials Database"}, "values": {"gap_slope_with_pressure_meV_per_GPa": -2.1, "gap_slope_with_log_volume_eV": 0.17, "least_direct_gap_slope_with_log_volume_eV": 1.19, "log_moment_slope_with_log_volume": 0.2, "hydrostatic_bulk_modulus_GPa": 83.4}, "ground_state": {"method": "r²SCAN", "program": "dft", "energy_above_hull_meV_per_atom": 1, "band_gap_eV": 0.65, "magnetic_order": "antiferromagnetic"}, "notes_on_the_results": {"notes": ["With 2% less and more volume (steps of 0.02 in ln V), and the shape and atoms relaxed, in the same magnetic order, the pressure changes by +1.75 and −1.59 GPa, which is a bulk modulus of 83.4 GPa. Each 1% of volume changes a by 0.34%, b by 0.32% and c by 0.34%, and the angles too.", "The r²SCAN gap changes by −5 meV when squeezed and by +1 meV when stretched, so dE/d ln V is 0.17 eV and dE/dP is −2.1 meV per GPa. The two sides differ, so that slope is rough.", "The least direct gap changes by −25 meV when squeezed and by +22 meV when stretched, so its dE/d ln V is 1.19 eV and its dE/dP is −14.2 meV per GPa.", "The integral of the spin density's size, which is 0.21 μB per atom, changes by −0.41% when squeezed and by +0.38% when stretched, so d ln m/d ln V is 0.20.", "A slope of under 1 eV in the volume is within the method's error, so even its sign is unsure.", "The remaining notes are on the crystal's structure and ground state.", "Without a U, the gap in r²SCAN of a compound with moments on an open d shell can be several times too narrow."]}, "run_times": {"this_property": ["r²SCAN relaxation in a fixed cell, 7 runs (28 atoms, 96 k-points, spin-polarised): from 68 s (2 steps) to 3.4 min (5 steps) on 16 vCPUs (AMD EPYC), summing to 17 min.", "r²SCAN single point with band energies, 3 runs (28 atoms, 96 k-points, spin-polarised): from 57 s (bands at 27 k-points) to 91 s (bands at 28 k-points) on 16 vCPUs (AMD EPYC), summing to 3.7 min.", "Together these used 5.4 vCPU-hours."]}}